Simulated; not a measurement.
{"formula": "Sr2IO5", "space_group": "C2", "property": "a calculation that gave no result", "of": {"calculation": "magnetocrystalline anisotropy", "settings": {"functional": "r2SCAN", "self-consistent": false}}, "method": {"name": "magnetocrystalline anisotropy, for the crystal as relaxed in r²SCAN", "program": "dft"}, "notes": ["The remaining notes are on the crystal's structure and ground state.", "r²SCAN can choose the wrong magnetic order, or give one to a crystal that really has none."], "caution": "The crystal's structure or ground state is in some doubt; see the notes after the results.", "structure": {"cell": {"a": 10.75, "b": 4.836, "c": 6.8, "beta": 123.85}, "sites": [["Sr", "4c", 0.2111, 0, 0.7444], ["I", "2a", 0, 0.0169, 0], ["O", "2a", 0, 0.3963, 0], ["O", "4c", 0.0435, 0.9923, 0.3158], ["O", "4c", 0.2138, 0.0004, 0.1258]], "relaxed_in": "r²SCAN", "starting_structure": "a calculated one from the Alexandria database"}, "ground_state": {"method": "r²SCAN", "program": "dft", "energy_above_hull_meV_per_atom": 183, "magnetic_order": "antiferromagnetic"}, "notes_on_the_results": {"notes": ["The anisotropy is not settled, since second variation couldn't be solved, and self-consistent runs alone aren't made for an order of so low a symmetry. The finest k-mesh has 60 points, with a smearing of 0.05 eV.", "The remaining notes are on the crystal's structure and ground state.", "Where a spin is spread over several atoms, as here, the gap in r²SCAN was typically about half of HSE06's in our tests."]}, "run_times": {"this_calculation": ["r²SCAN single point with force-theorem magnetic anisotropy, stopped by an error (16 atoms, 60 k-points, spin-polarised): 46 s on 16 vCPUs (AMD EPYC).", "r²SCAN single point (16 atoms, 60 k-points, spin-polarised): 12 s on 16 vCPUs (Intel Xeon).", "pymatgen, Ewald sums of magnetic dipoles: 1 s on 4 vCPUs (AMD EPYC).", "Together these used 16 vCPU-minutes."]}}